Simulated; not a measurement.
{"formula": "LiTlPuCl5", "space_group": "C2/c", "property": "effective masses", "method": {"name": "r²SCAN+rVV10 without spin–orbit coupling or phonons, as the bare bands' conductivity masses, averaged over each edge's carriers at 300 K", "program": "The DFT code and BoltzTraP2 26.3.1"}, "notes": ["A carrier's mass is the harmonic mean over directions.", "The distance to the next band is the least at one k-point, among the states within 0.1 eV of the edge.", "A density-of-states mass is that of one band with both spins which would hold as many carriers.", "The moments are held in their order, which a real crystal may have lost at 300 K. Another order, even of nearly the same energy, can halve or double a heavy mass.", "Values are capped at 50 mₑ. A heavier mass is only rough, and the interpolation's noise can make it far too light.", "In reality an actinide's 5f bands are much changed by spin–orbit coupling and by correlation, which are left out, so the figures for any edge that is made of them are only a rough guide.", "Coordinates of k are in the reciprocal axes of the conventional cell.", "The remaining notes are on the crystal's structure and ground state.", "A partly filled 5f shell has several states in r²SCAN, and a calculation can end in one that is up to 0.1 eV per atom above the lowest, with another gap and another ranking of the magnetic orders.", "r²SCAN puts the filled 5f levels of plutonium too high and the empty ones too low, so the real gap may be much wider than r²SCAN's, as it was by 1.5 to 2 eV in our tests of three dioxides.", "With spin–orbit coupling a gap in r²SCAN+rVV10 is usually too narrow, so it needn't be nearer the real one than the gap without.", "r²SCAN+rVV10 can choose the wrong magnetic order, or give one to a crystal that really has none."], "caution": "Some of these results are doubtful; see the notes after them.", "values": {"electron_mass_mₑ": 25, "electron_masses_by_direction_mₑ": {"along c": 8.8, "along b": "over 50", "normal to the bc plane": "over 50"}, "electron_density_of_states_mass_mₑ": 15, "effective_density_of_conduction_states_at_300_K_per_cm3": 1.5e+21, "conduction_bottom_at": "zone-boundary point k = (0, 1, 0)", "distance_to_the_next_conduction_band_of_its_spin_eV": 0.0, "distance_to_the_conduction_bottom_of_the_other_spin_eV": 1.61, "hole_mass_mₑ": "over 50", "hole_masses_by_direction_mₑ": {"along c": "over 50", "normal to the bc plane": "over 50", "along b": "over 50"}, "hole_density_of_states_mass_mₑ": 20, "effective_density_of_valence_states_at_300_K_per_cm3": 2.2e+21, "valence_top_at": "Γ", "distance_to_the_next_valence_band_of_its_spin_eV": 0.0, "distance_to_the_valence_top_of_the_other_spin_eV": 1.77}, "structure": {"cell": {"a": 8.543, "b": 12.005, "c": 9.749, "beta": 110.43}, "sites": [["Li", "4e", 0, 0.3134, 0.25], ["Tl", "4e", 0, 0.6355, 0.25], ["Pu", "4a", 0, 0, 0], ["Cl", "4e", 0, 0.8989, 0.25], ["Cl", "8f", 0.1212, 0.1996, 0.1193], ["Cl", "8f", 0.1824, 0.4272, 0.444]], "relaxed_in": "r²SCAN+rVV10", "starting_structure": "a calculated one from the Alexandria database"}, "ground_state": {"method": "r²SCAN+rVV10", "program": "dft", "energy_above_hull_meV_per_atom": 76, "magnetic_order": "ferromagnetic", "kind_of_order_is_decided_in_this_method": false}, "notes_on_the_results": {"notes": ["Electrons, whose edge lies at the zone-boundary point k = (0, 1, 0): 8.85 mₑ along c, 230 along b and 270 normal to the bc plane, with a harmonic mean of 24.8. Their density-of-states mass, that of one band with both spins which would hold as many carriers as all their valleys do, is 15.4 mₑ. At the edge's own wavevector, the next band of its spin lies 0.03 eV higher. Among the states within 0.1 eV of the edge, that vertical distance falls to zero. The other spin's edge lies about 1.61 eV higher.", "The valence band comes within 0.02 eV of its top at the zone-boundary point k = (0, 1, 0) too.", "Holes, whose edge lies at Γ: 68 mₑ along c, 11000 normal to the bc plane and 12000 along b, with a harmonic mean of 200. Their band comes within 0.02 eV of that edge at the zone-boundary point k = (0, 1, 0), where the gap counts as direct. Their density-of-states mass, that of one band with both spins which would hold as many carriers as all their valleys do, is 19.7 mₑ. At the edge's own wavevector, the next band of its spin lies 0.03 eV lower. Among the states within 0.1 eV of the edge, that vertical distance falls to zero. The other spin's edge lies about 1.77 eV lower.", "HSE06 puts a band edge in another valley, so the masses may differ from these.", "The gap of these bands, 1.06 eV, is well under HSE06's, 3.51, so their edges may be other states than the real ones, or have other shapes.", "The interpolation failed our checks on a uniform k-mesh of 120 points, so these masses are from one of 320, with any finer points near the band edges.", "The remaining notes are on the crystal's structure and ground state.", "The ground state's moments on plutonium are the spins alone, without the orbital moments that spin–orbit coupling brings. The real moments on plutonium, and their order, may be quite different, or they may vanish.", "The magnetic order is undecided, since the lowest states are too close to rank with confidence."], "on_the_method": {"known_error": "We have no test on magnets or on bands as narrow as its electrons' and holes', whose masses depend strongly on the functional, and whose real carriers often hop as small polarons."}}, "run_times": {"this_property": ["r²SCAN+rVV10 single point with band energies, 13 runs (16 atoms, 96 k-points, spin-polarised): from 42 s (bands at 1 k-point) to 6.0 min (bands at 344 k-points) on 16 vCPUs, summing to 38 min.", "BoltzTraP2, band interpolation and Boltzmann transport, 2 runs (16 atoms, 10 bands): 6 s (199 irreducible k-points) and 15 s (1,176 irreducible k-points) on 4 vCPUs (AMD EPYC).", "Together these used 10 vCPU-hours."]}}